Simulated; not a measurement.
{"material": "amorphous Ge₂₅Sb₁₆Se₅₉", "nominal_atomic_percent": {"Ge": 25.0, "Sb": 16.0, "Se": 59.0}, "how_its_cells_were_made": "A learned potential (a NEP) cooled 6 melts of about 100 atoms (starting temperature 1200 K) at 0.7 K/ps, under 0.3 GPa, and another, PET-MAD, annealed them. VASP, in r²SCAN+rVV10 without spin, then relaxed each glass's atoms and volume at 0 K. The melts were cooled under a load, which was chosen to bring six trial glasses near their measured densities. So fast a quench leaves more disorder than a real glass has, and the composition may really crystallise or unmix.", "cell": "Number 5 of 6. One cell's values scatter about the glass's.", "atoms_in_the_cell": {"Ge": 25, "Sb": 16, "Se": 59}, "structure": {"method": "A learned potential's quench, last relaxed in r²SCAN+rVV10 by our DFT code.", "cubic_cell_side_angstrom": 14.318, "positions_angstrom": {"Ge": [[13.92, 14.3, 7.68], [2.86, 3.32, 6.16], [4.02, 0.95, 8.68], [7.05, 10.57, 7.54], [3.55, 12.02, 0.43], [9.51, 4.02, 6.34], [1.29, 8.66, 8.14], [0.08, 7.6, 12.51], [0.32, 4.28, 0.64], [7.88, 3.3, 13.09], [3.95, 3.5, 11.14], [6.1, 0.42, 0.06], [13.28, 0.98, 14.05], [13.36, 7.48, 1.73], [9.71, 11.93, 4.45], [13.11, 6.92, 7.5], [10.66, 9.77, 1.51], [0.79, 2.15, 3.64], [14.31, 11.5, 1.13], [2.56, 12.25, 3.77], [3.33, 5.19, 2.73], [3.04, 6.97, 10.93], [7.98, 11.87, 1.28], [10.2, 1.95, 8.9], [10.52, 12.3, 7.85]], "Sb": [[3.38, 12.39, 6.63], [7.22, 5.15, 10.17], [10.41, 7.27, 4.62], [14.03, 10.87, 5.22], [11.17, 14.04, 11.68], [3.96, 7.11, 5.97], [9.11, 7.37, 12.99], [6.51, 3.42, 2.4], [6.51, 7.62, 4.87], [10.17, 0.82, 1.54], [8.29, 0.41, 5.36], [1.9, 13.41, 10.59], [11.59, 5.48, 9.22], [9.38, 9.46, 9.98], [2.18, 8.16, 0.09], [6.62, 10.28, 13.86]], "Se": [[13.13, 5.92, 13.97], [4.27, 12.95, 9.32], [3.37, 2.99, 3.65], [2.58, 13.68, 1.79], [7.34, 7.64, 11.03], [8.94, 14.09, 7.91], [1.86, 1.52, 9.52], [2.52, 5.19, 0.46], [7.58, 2.66, 6.58], [7.23, 11.22, 9.76], [11.65, 10.54, 3.71], [0.9, 2.28, 13.77], [6.73, 8.24, 7.48], [4.91, 2.38, 0.55], [4.85, 10.42, 1.55], [12.89, 6.74, 5.14], [4.29, 5.5, 9.53], [7.83, 0.93, 12.82], [2.59, 9.14, 10.04], [12.17, 12.99, 6.34], [8.6, 4.01, 0.91], [1.78, 10.87, 13.6], [5.54, 5.79, 2.05], [5.64, 2.13, 9.86], [5.96, 4.59, 12.47], [1.18, 5.66, 11.43], [7.49, 8.14, 0.64], [11.44, 2.84, 6.96], [8.1, 10.5, 3.25], [4.13, 0.95, 6.32], [0.59, 13.3, 4.84], [9.64, 4.8, 4.13], [11.26, 11.51, 9.91], [5.85, 5.29, 5.79], [1.26, 10.24, 3.0], [11.38, 2.01, 13.15], [9.4, 4.23, 11.56], [10.2, 12.6, 0.75], [2.3, 9.78, 6.27], [12.35, 0.95, 9.68], [11.36, 7.45, 10.82], [13.47, 13.31, 12.69], [6.84, 13.84, 2.12], [9.41, 5.96, 7.79], [13.88, 4.16, 2.82], [5.84, 11.75, 5.89], [4.83, 13.19, 13.08], [9.41, 10.52, 6.63], [0.5, 2.87, 5.97], [10.41, 1.2, 4.19], [12.75, 0.48, 1.97], [10.84, 7.19, 2.03], [13.3, 9.2, 8.25], [4.19, 7.78, 12.86], [9.54, 9.94, 12.53], [12.92, 9.55, 0.28], [1.12, 6.34, 7.68], [0.47, 12.24, 8.86], [2.27, 6.83, 3.96]]}}, "density": {"method": "The volume that VASP's r²SCAN+rVV10 gave after the learned potential's quench.", "known_error": "It was about 4% under the measured density in 32 chalcogenide glasses and films.", "g_per_cm3": 4.77}, "thermal_conductivity": {"method": "Calculated by the harmonic theory of Allen and Feldman, in r²SCAN+rVV10 without spin, by our plane-wave PAW DFT code. That relaxed the cell's atoms again at its volume, to 0.003 eV/Å, and found its force constants by perturbation theory, at 300 eV and Γ. They were interpolated to 4×4×4 wavevectors, with the long-ranged forces of the Born charges. A mode's diffusivity sums its couplings to the others by the heat flux, and we gave that sum's delta function a Gaussian's standard deviation of 0.38 meV, which is four spacings of the lower half of the modes. The modes have Bose–Einstein statistics, and the structure is frozen at every temperature. Anharmonicity, the long free paths of sound waves, any electrons' heat and a film's interfaces are left out.", "known_error": "It usually reads low, and it failed its check on changes. For about 35 chalcogenide glasses and films at room temperature, it gave a median of about 0.75 of the measured value, and 0.6 to 1.15 for eight in ten. Most bulk selenides read about 0.7, as did Ge₂Sb₂Te₅, the best-measured film, while one laboratory's films and two Te-rich glasses mostly read high. It followed the changes among bulk Ge–Ga–Se glasses, but among like tellurides it did worse than assuming none. Other temperatures are unchecked, and many such glasses soften or crystallise below 600 K.", "at_300_k_w_per_m_k": 0.158, "along_x_y_and_z_at_300_k_w_per_m_k": [0.148, 0.169, 0.157], "by_temperature_w_per_m_k": {"100 K": 0.142, "150 K": 0.151, "200 K": 0.155, "250 K": 0.157, "300 K": 0.158, "400 K": 0.159, "500 K": 0.16, "600 K": 0.16}}, "dielectric_response": {"method": "Perturbation theory in r²SCAN+rVV10 by our DFT code, on one shifted k-point, with the ions' part from the harmonic modes at Γ. One soft mode can dominate that part in a cell.", "known_error": "These weren't checked against measurements, and defect levels in a quenched cell's gap can inflate them. In 99 chalcogenide cells the electronic constant was a median 6% above that of a method in VASP, and the static one 9%.", "electronic_dielectric_constant": 9.03, "static_dielectric_constant": 18.3, "mean_born_charges_e": {"Ge": 2.37, "Sb": 3.0, "Se": -1.82}}, "run_times": ["r²SCAN+rVV10 relaxation, perturbation theory with a field and Allen–Feldman sums in our DFT code (100 atoms): 1,106 s on 16 vCPUs (AMD EPYC)."]}